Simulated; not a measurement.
{"formula": "RbLi3Pa4O12", "space_group": "Im-3", "property": "refractive index and optical absorption", "method": {"name": "r²SCAN with spin–orbit coupling, by independent particles, with the shift that would give HSE06's gap without the coupling, and without excitons, local fields or phonons", "program": "dft", "known_error": "In our tests it missed 15 measured gaps of compounds of Tl, Pb or Bi by 0.4 eV on average, mostly too low, and eight refractive indices were 4% too high."}, "notes": ["Each transition is smeared by 0.1 eV, which limits how well an onset is placed.", "r²SCAN misplaces the f levels of Pa, so the transitions from or to them are unreliable.", "The remaining notes are on the crystal's structure and ground state.", "Few compounds of Pa have been made, so a missing competing phase is likelier than usual.", "Where empty 5f levels set the gap, that in r²SCAN can be far narrower than a hybrid functional's, and we haven't tested it against measurement.", "With spin–orbit coupling a gap in r²SCAN is usually too narrow, so it needn't be nearer the real one than the gap without."], "values": {"refractive_index_at_long_wavelengths": 1.98, "electronic_permittivity": 3.92, "refractive_index_at_589_nm": 2.02, "abbe_number": 37, "onset_of_direct_absorption_at_1_per_μm_eV": 4.91, "onset_above_band_gap_eV": 0.37, "onset_of_direct_absorption_at_10_per_μm_eV": 5.64, "direct_absorption_at_589_nm_per_μm": 0, "efficiency_of_an_ideal_solar_cell_0.5_μm_thick_by_direct_absorption_percent": 0.0}, "structure": {"cell": {"a": 8.23}, "sites": [["Rb", "2a", 0, 0, 0], ["Li", "6b", 0, 0.5, 0.5], ["Pa", "8c", 0.25, 0.25, 0.25], ["O", "24g", 0, 0.1815, 0.3082]], "relaxed_in": "r²SCAN", "starting_structure": "a calculated one from the Alexandria database"}, "ground_state": {"method": "r²SCAN", "program": "dft", "energy_above_hull_meV_per_atom": 88, "magnetic_order": "none"}, "notes_on_the_results": {"notes": ["Every transition is moved up by 1.57 eV, which without the coupling would make the least direct gap 5.11 eV, as in HSE06. The coupling narrows r²SCAN's least direct gap by 0.48 eV, to 3.06 eV, which the shift makes 4.62 eV. It narrows r²SCAN's band gap by 0.56 eV, and the same change turns the 5.11 eV in HSE06 into 4.55 eV.", "Up to 12 eV, the mean ε₂, smoothed by 0.1 eV, has peaks of 4.8 at 7.5 eV and 5.3 at 9.3 eV.", "Without the coupling, by the same functional and shift, absorption would reach 1 per μm at 5.36 eV, which is 0.25 eV above its band gap of 5.11 eV; the index at 589 nm would be 2.02; the Abbe number would be 36.5; a film's efficiency would be 0.0%."]}, "run_times": {"this_property": ["r²SCAN single point (20 atoms, 32 k-points): 6 s on 4 vCPUs (AMD EPYC).", "HSE06 single point with band energies (20 atoms, 3×3×3 k-mesh, bands at 3 k-points): 51 s on 16 vCPUs (Intel Xeon).", "r²SCAN+SOC single point with band energies (20 atoms, 32 k-points, with a search for the band edges over many further k-points): 11 s on 16 vCPUs (Intel Xeon).", "r²SCAN+SOC single point with independent-particle optics (20 atoms, 4×4×4 k-mesh, 20×20×20 k-mesh for the optics, 216 empty bands): 62 min on 32 vCPUs (Intel Xeon).", "r²SCAN single point with independent-particle optics (20 atoms, 4×4×4 k-mesh, 20×20×20 k-mesh for the optics, 179 bands): 1.7 min on 16 vCPUs (Intel Xeon).", "r²SCAN single point with independent-particle optics (20 atoms, 4×4×4 k-mesh, 179 bands, k·p interpolation between the k-points): 1.9 min on 4 vCPUs (Intel Xeon).", "Together these used 34 vCPU-hours."]}}